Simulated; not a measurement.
{"formula": "Zn", "space_group": "P6_3/mmc", "property": "relaxed structure and ground state", "method": {"name": "B3LYP", "program": "dft", "in_general": "The crystal is relaxed with density functional theory in a plane-wave PAW code, using B3LYP, a hybrid functional that was fitted to molecules, with a fifth of exact exchange, with spin. DFT starts from a learned potential's guess (PET-MAD or PET-OMat) where that lies near the starting structure, and from the starting structure too where the guess goes far. A few collinear magnetic orders are tried wherever a moment survives, and the relaxation keeps the starting symmetry unless such an order lowers it. All this is at 0 K, for perfectly ordered crystals, without zero-point energy, spin–orbit coupling, a Hubbard U or long-range dispersion forces. Here r²SCAN relaxes each crystal first and searches its magnetic orders. B3LYP then relaxes it again on a coarser k-mesh, and its energy is corrected to the usual mesh by the change that r²SCAN shows between the two. In HSE06, where we tested it, that leaves an error of about 2 meV per atom in an insulator, and up to 20 in a metal. Where both functionals give a crystal no moments and a gap of over 0.15 eV, and r²SCAN shows that the coarser mesh displaces its structure, that is corrected in the same way."}, "notes": ["B3LYP began from r²SCAN's result, and ran on a coarser k-mesh. Its energy is corrected to the usual mesh by the change that r²SCAN shows between the two, which in a metal leaves it uncertain by 5 to 20 meV per atom."], "values": {"volume_Å3_per_atom": 16.89, "density_g_per_cm3": 6.43, "formation_energy_eV_per_atom": 0.0, "band_gap_eV": 0.0, "magnetic_order": "none"}, "structure": {"cell": {"a": 2.643, "c": 5.584}, "sites": [["Zn", "2c", "1/3", "2/3", 0.25]], "relaxed_in": "B3LYP", "starting_structure": "a measured one from the Crystallography Open Database", "before_relaxation": {"space_group": "P6_3/mmc", "cell": {"a": 2.665, "c": 4.947}, "sites": [["Zn", "2c", "1/3", "2/3", 0.25]]}}, "measured": ["Measured at an unlisted temperature: a = 2.665 Å and c = 4.947 Å (Wyckoff, Crystal Structures, volume 1, 1963; COD 9008522). The relaxed volume is 11.0% larger."], "notes_on_the_results": {"notes": ["Relaxed Zn: space group P6_3/mmc, 2 atoms in the primitive cell, 16.89 Å³ per atom, 6.43 g/cm³", "Neighbours: Zn has 12 Zn (6 at 2.64 and 6 at 3.18 Å) [distorted anticuboctahedron].", "DFT ends in this structure both from the starting structure and from a learned potential's guess.", "Formation energy: 0.000 eV per atom, from hcp Zn (space group P6_3/mmc).", "Magnetism: no moments. No lower state with moments came from a search in r²SCAN.", "r²SCAN had relaxed the crystal to 14.34 Å³ per atom.", "Band gap (B3LYP): none, so it is a metal."]}, "run_times": {"this_calculation": ["r²SCAN single point, 6 runs (2 atoms): from 1 s (2,304 k-points, light settings) to 4 s (2,304 k-points, spin-polarised, light settings) on 4 vCPUs (AMD EPYC), summing to 13 s.", "r²SCAN relaxation, 6 runs (2 atoms): from 3 s (1,568 k-points, 2 steps) to 25 s (3,610 k-points, 12 steps) on 4 vCPUs (AMD EPYC), summing to 69 s.", "B3LYP relaxation, 2 runs (2 atoms): 92 s (1,575 k-points, 4 steps) and 4.5 min (1,800 k-points, 7 steps) on 16 vCPUs (AMD EPYC).", "Together these used 1.7 vCPU-hours."]}}